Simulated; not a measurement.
{"formula": "SrMg14NiO16", "space_group": "P4/mmm", "property": "orbital make-up of the electronic states", "method": {"name": "r²SCAN+U (U = 2.4 eV on Ni), with Löwdin's projections of the states", "program": "our DFT code", "known_error": "In our tests on eleven compounds of Cr to Ni, VASP's U, which acts on other orbitals than our DFT code's, gave the d states 1 to 9 points more of the valence edge, in one made the lowest empty state another band's, and moved the d states' centre up by up to 0.4 eV and the anion's p down by up to 0.6 in the five where those were compared, while another choice of orbitals often changes a share by 10 to 60% of itself."}, "notes": ["Our DFT code projects the states on free atoms' orbitals, made orthogonal by Löwdin's method, and our own script averages over energy, so counts and shares are approximate.", "A shell's centre is the mean energy of the middle 80% of its filled states, over all its element's atoms, and its marks are the means around their 10% and 90% points. Its count includes its share of the bonds, so a formally empty shell has one too.", "What a shell has below the lowest energy that is counted, as in the 2s bands of N, O and F, is left out, so its count can be short.", "Energies are from the valence-band top, and states are counted down to −12 eV. A shell may have gaps between its marks, so its centre is a mean and needn't be a level. Weight in a distant band can pull a mark far out, and the centre too.", "The U lowers the filled states of the shell that it acts on and raises the empty ones, so these figures depend on its size.", "The shares of the highest filled and the lowest empty state are means over any states that are degenerate with them. Those within 0.3 eV can differ, since a flatter band nearby can outweigh that state.", "The rest of the states lies in shells that aren't named, such as most elements' outer s, or in no orbital, as between the atoms. Most metals' empty p shells aren't projected on, so their neighbours' counts and shares take in part of that weight.", "The empty d shell of Sr is projected on for the shares, and not for the counts.", "The d shell of Sr is wide enough to take in part of the neighbours' states, so its weight in the filled states can be too high.", "The remaining notes are on the crystal's structure and ground state.", "In our tests on oxides of divalent Mn or Ni, the gap in r²SCAN with a U was mostly too narrow, by up to 1.8 eV.", "r²SCAN+U can choose the wrong magnetic order, or give one to a crystal that really has none."], "structure": {"cell": {"a": 8.547, "c": 4.337}, "sites": [["Sr", "1a", 0, 0, 0], ["Mg", "2f", 0, 0.5, 0], ["Mg", "4j", 0.2564, 0.2564, 0], ["Mg", "4m", 0.2598, 0, 0.5], ["Mg", "4o", 0.2526, 0.5, 0.5], ["Ni", "1c", 0.5, 0.5, 0], ["O", "1b", 0, 0, 0.5], ["O", "1d", 0.5, 0.5, 0.5], ["O", "2e", 0, 0.5, 0.5], ["O", "4k", 0.2507, 0.2507, 0.5], ["O", "4l", 0.2721, 0, 0], ["O", "4n", 0.2538, 0.5, 0]], "relaxed_in": "r²SCAN+U (U = 2.4 eV on Ni)", "starting_structure": "a calculated one from the Materials Project"}, "values": {"filled_shells": {"Ni 3d": {"electrons_per_atom": 8.2, "centre_eV": -3.33, "lower_mark_eV": -5.7, "upper_mark_eV": -1.5}, "O 2p": {"electrons_per_atom": 5.5, "centre_eV": -3.03, "lower_mark_eV": -5.0, "upper_mark_eV": -1.7}}, "shares_within_0.3_eV_of_the_valence_band_top_percent": {"O 2p": 87, "the rest": 13}, "shares_within_0.3_eV_of_the_conduction_band_bottom_percent": {"Ni 3d": 83, "O 2p": 13, "the rest": 4}, "shares_of_the_highest_filled_state_percent": {"O 2p": 88, "the rest": 12}, "shares_of_the_lowest_empty_state_percent": {"Ni 3d": 78, "O 2p": 12, "the rest": 10}}, "ground_state": {"method": "r²SCAN+U", "program": "our DFT code", "energy_above_hull_meV_per_atom": 99, "magnetic_order": "antiferromagnetic"}, "run_times": {"this_property": ["Our DFT code, r²SCAN+U single point with density of states, 2 runs (64 atoms, 4×4×4 k-mesh, 8×8×8 k-mesh for the density of states, spin-polarised): 4.0 to 9.1 min each on 16 vCPUs (Intel Xeon).", "Of these, the runs added for the analysis of the shells (methods run: r²SCAN+U) used 64 vCPU-minutes.", "Of these, the runs added for the analysis of the band edges (methods run: r²SCAN+U) used 2.4 vCPU-hours.", "A calculation may also rest on runs that weren't added for it."]}}